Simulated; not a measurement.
{"formula": "Sr4BiNTe", "space_group": "I4mm", "property": "Bader charges", "method": {"name": "r²SCAN+rVV10, with Bader's analysis of the density", "program": "our DFT code", "known_error": "In our tests on over 100 crystals, our DFT code's and VASP's mean charges of an element differed by 0.01 e in the median, and by about 0.3 e at most, in perchlorates, where our DFT code's match a calculation with all the electrons."}, "notes": ["Sites are numbered by element in the order of the structure's list, and are given only where an element's atoms differ by 0.05 e or more.", "A Bader charge is not an oxidation state: in a salt it's usually smaller, and in an alloy it also counts how the atoms share the space.", "Our own script averages the atoms' charges, and gives any maximum of the density on a bond between two like atoms of a non-metal or metalloid to those atoms.", "The values leave out spin–orbit coupling.", "The remaining notes are on the crystal's structure and ground state.", "Without spin–orbit coupling, the gap in r²SCAN+rVV10 of a compound of Pb, Bi or Po can be far wider than the real one, as it is in PbTe and Bi₂Te₃.", "With spin–orbit coupling a gap in r²SCAN+rVV10 is usually too narrow, so it needn't be nearer the real one than the gap without."], "values": {"mean_charges_e": {"Sr": 1.39, "Bi": -2.02, "N": -2.01, "Te": -1.54}, "charges_of_unlike_sites_e": {"Sr1": 1.44, "Sr2": 1.41, "Sr3": 1.36}, "mean_basin_volumes_Å3": {"Sr": 20.7, "Bi": 60.8, "N": 20.6, "Te": 55.4}}, "structure": {"cell": {"a": 5.073, "c": 17.073}, "sites": [["Sr", "2a", 0, 0, 0], ["Sr", "2a", 0, 0, 0.3198], ["Sr", "4b", 0, 0.5, 0.1603], ["Bi", "2a", 0, 0, 0.8003], ["N", "2a", 0, 0, 0.1457], ["Te", "2a", 0, 0, 0.5173]], "relaxed_in": "r²SCAN+rVV10", "starting_structure": "a calculated one, made by putting other elements into a structure from the Materials Project or the Crystallography Open Database and relaxing it with the learned potential PET-OMat"}, "ground_state": {"method": "r²SCAN+rVV10", "program": "our DFT code", "energy_above_hull_meV_per_atom": 31, "magnetic_order": "none"}, "run_times": {"this_property": ["Our DFT code, r²SCAN+rVV10 single point with Bader charges (7 atoms, 243 k-points): 27 s on 4 vCPUs (AMD EPYC)."]}}